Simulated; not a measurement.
{"formula": "Zr3Tc2Cu", "space_group": "P4/mmm", "property": "relaxed structure and formation energy", "method": {"name": "r²SCAN", "program": "dft", "known_error": "On alloys and other crystals with few anions or none in our tests, it missed measured formation enthalpies by 0.05 eV per atom and volumes by 1.5% on average. Its competing phases and elements may have used any of our builds. Put on one zero, their energies agreed within 0.13 meV per atom in nine of ten, but about one magnetic run in fifty ended in another state."}, "notes": ["A learned potential took the relaxation's first steps, and DFT finished it. No distortion of lower symmetry was looked for, except any that an order of spins or orbitals brings, so the crystal may be unstable against one.", "The hull is built from a list of measured and predicted phases of these elements, in the same method. Most of those were relaxed by a learned potential and then loosely by DFT, which in a few left the potential's cell as it was.", "In our tests the cohesive energies of 22 transition metals missed by 0.4 eV per atom on average, and a compound carries its elements' errors in proportion.", "The density takes Tc's mass number as 98.", "The states at the Fermi level are averaged over about 0.1 eV.", "A label such as Zr1 counts that element's sites, in the structure's order.", "The formation energy is relative to ω-Zr (lower in r²SCAN than its usual form), hcp Tc and fcc Cu.", "Our list of phases has no other structure of this formula, so none was compared.", "Technetium has no stable isotope, so this crystal is radioactive."], "values": {"formation_energy_eV_per_atom": -0.36, "energy_above_hull_meV_per_atom": 0, "cohesive_energy_eV_per_atom": 5.94, "band_gap_eV": 0.0, "states_at_fermi_level_per_eV_per_atom": 0.73, "unenhanced_sommerfeld_coefficient_mJ_per_K2_per_mol_of_atoms": 1.72, "density_g_per_cm3": 8.38, "volume_Å3_per_atom": 17.61, "magnetic_order": "none", "dimensions_of_bonding": 3, "is_polar": false, "nearest_neighbours_Å": {"Zr–Tc": 2.78, "Zr–Cu": 2.86}, "neighbours": {"Zr1": "8 Tc at 2.87 Å and 6 Zr (2 at 3.19 and 4 at 3.30 Å)", "Zr2": "4 Tc at 2.78 Å, 4 Cu at 2.86 Å and 6 Zr (1 at 3.19 and 5 at 3.30 Å)", "Tc": "8 Zr (4 at 2.78 and 4 at 2.87 Å), 1 Cu at 3.16 Å and 5 Tc (4 at 3.30 and 1 at 3.35 Å)", "Cu": "8 Zr at 2.86 Å, 2 Tc at 3.16 Å and 4 Cu at 3.30 Å"}, "lowest_mixture_of_other_formulas": [{"formula": "Zr6Tc5Cu", "space_group": "Immm", "share_of_atoms": 0.5, "formation_energy_eV_per_atom": -0.396, "structure_is_from": "Alexandria"}, {"formula": "Zr2TcCu", "space_group": "P4/mmm", "share_of_atoms": 0.5, "formation_energy_eV_per_atom": -0.325, "structure_is_from": "OQMD"}], "energy_above_that_mixture_meV_per_atom": 0}, "structure": {"cell": {"a": 3.304, "c": 9.678}, "sites": [["Zr", "1a", 0, 0, 0], ["Zr", "2g", 0, 0, 0.3294], ["Tc", "2h", 0.5, 0.5, 0.173], ["Cu", "1d", 0.5, 0.5, 0.5]], "relaxed_in": "r²SCAN", "before_relaxation": {"source": "a calculated one from the Open Quantum Materials Database", "space_group": "P4/mmm", "cell": {"a": 3.317, "c": 9.732}, "sites": [["Zr", "1a", 0, 0, 0], ["Zr", "2g", 0, 0, 0.3291], ["Tc", "2h", 0.5, 0.5, 0.1726], ["Cu", "1d", 0.5, 0.5, 0.5]]}}, "notes_on_the_results": {"notes": ["The relaxed crystal is itself among the listed phases, one from OQMD.", "No lower state came from starting with parallel or opposed spins."]}, "run_times": {"relaxation_and_ground_state": ["The learned potential PET-MAD, first guess at the structure, which DFT may not use (6 atoms): 10 s on 4 vCPUs (Intel Xeon).", "r²SCAN single point, 11 runs: from 15 s (6 atoms, 288 k-points, spin-polarised, light settings) to 54 s (12 atoms, 144 k-points, spin-polarised, light settings) on 4 vCPUs (Intel Xeon), summing to 5.2 min.", "r²SCAN relaxation (6 atoms, 384 k-points, 6 steps): 39 s on 4 vCPUs (Intel Xeon).", "r²SCAN relaxation (6 atoms, 864 k-points, 4 steps): 6 s on 16 vCPUs (Intel Xeon).", "r²SCAN single point with band energies (6 atoms, 392 k-points, bands at 205 k-points): 40 s on 4 vCPUs (Intel Xeon).", "Together these used 28 vCPU-minutes."]}}